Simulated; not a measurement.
{"step": "H2O* + O* → 2 OH*", "covered_by": "O*, 12 in the cell, or 13.2 a nm²", "face": "CoAl(110)", "about": "Part of a network of reactions for the thermal atomic layer deposition of CoAl on itself. The slab was cut from the crystal at rev-vdW-DF2's lattice (a = 2.839 Å), and is 6.2 Å thick, with its lowest 50% of atoms held and Al and Co outermost. It's the face that NiAl and RhAl have lowest in rev-vdW-DF2, and its surface energy is 5% above that of CoAl's own lowest, (210), at the middle of the film's range of chemical potentials. In rev-vdW-DF2's tests of this slab with Cl, CO and an adatom, a finer k-mesh than the energies' moved an energy of adsorption by up to 0.02 eV (0.8%), a wider cell (where the site was the same) by 0.006 eV (0.3%), and more held layers by 0.04 eV (1.9%), where the percentages are of those energies' mean size. The clean slab has no moment in rev-vdW-DF2, but r²SCAN+rVV10 has a magnetic state that is 41 meV an atom lower, which isn't used.", "method": "Plane-wave PAW DFT in our DFT code. rev-vdW-DF2 made the structures and vibrations, from starts that learned potentials proposed, and r²SCAN+rVV10, optB88-vdW and RPBE are single points on those structures. optB88-vdW is close kin to rev-vdW-DF2, so their agreement shows little. RPBE has no dispersion, so it binds large fragments too weakly, to the slab and to each other. A star marks what is adsorbed. Energies are electronic, with no zero-point energy unless they say so. PET-MAD ran with D3 dispersion. The slab is Al32Co32, with its lowest 32 atoms held, in a cell of 0.91 nm² by 22.5 Å, with a dipole correction. Its k-mesh is 2×2 shifted for structures and 3×3 shifted for energies, which are extrapolated from a Gaussian smearing of 0.2 eV. Each energy had a search for lower electronic states. rev-vdW-DF2's also tested for a magnet, and the other methods have spin only where it found one. In a bond or a structure the slab's atoms are marked (s) and the layer's (l), and z is from the slab's highest atom under the layer alone. Atoms count as bonded within 1.22 times the sum of their covalent radii plus 0.1 Å, and hollows of different stacking aren't told apart. Wavenumbers are with the slab held still, so by the reduced mass the stretch of a bond to one of its atoms is too low, by up to about half where that atom is much the lighter. The layer is held still too, so the stretch of a heavy atom's bond to one of its light atoms can be several times too low. The layer's copies are spectators, and whatever the equation names is added to them. Every structure has that same count, which stay whole on the slab but are arranged anew, and its energy is taken against the layer alone, as its own search arranged it, which needn't be the lowest way. What is added can squeeze the spectators into the rest of a small cell, which can cost more than on a wide face at this coverage. Only a metal atom that is added, bare or in a complex, may bond to spectators, and not if one of its ligands is their like. Any other bond to one counts as another species, and so as another step. Whether such a layer would form, or last at a process's temperature, isn't tested here. Each reactant and product is at its lowest found, in a cell of its own with the whole layer.", "the_layer_alone_in_rev-vdW-DF2": {"copies_by_their_bonds": {"O to 2 Al and 1 Co": 8, "O to 2 Al and 2 Co": 4}, "it_rebuilds_the_face": "It moves atoms of the slab by up to about 1.2 Å."}, "search": "The learned potential PET-MAD began 18 scans and 40 guesses with the bonds half made, tried tops in 96 further arrangements of the spectators, and refined the lowest.", "known_errors": ["Against 15 barriers of small molecules on Ru, Rh, Ir and NiAl, derived from measurements (three are those of functionals that match molecular beams, one of them RPBE), the mean absolute error was 0.41 eV (46% of the mean size) in rev-vdW-DF2, 0.50 (55%) in r²SCAN+rVV10, 0.35 (39%) in optB88-vdW and 0.16 (18%) in RPBE. On average rev-vdW-DF2 put the 7 from the gas 0.56 eV (77%) too low, the 5 splittings on the surface 0.29 eV (31%) too low and the 3 recombinations 0.28 eV (22%) too high. In rev-vdW-DF2, 29 differences between them of over 0.2 eV (0.87 on average) were 58% off, and 86% had the right sign. So rev-vdW-DF2 missed our pass mark (0.2 eV and 25%, with differences under 50% off and 85% right in sign). RPBE met it. Trends between faces are barely tested. No measured case had a halogen, a precursor or a large ligand, or was on Mo or a silicide.", "That check is of clean faces. Among spectators only two values were checked, water's binding among O on Ru and CO's barrier to burning among O on Rh (with 0.44 of a layer, against the measured 0.5), and the mean absolute error was 0.18 eV (20% of the mean size) in rev-vdW-DF2, 0.33 (37%) in r²SCAN+rVV10, 0.18 (21%) in optB88-vdW and 0.27 (30%) in RPBE. These are too few for a pass.", "A lower arrangement may exist. A fragment that is no step's reactant has seldom had such a start.", "Of 161 random states and tops on covered faces, a search twice as long from another seed found one lower by over 0.1 eV for 29 (18%), by 1.12 eV at most, and only a higher one for 25. It found one for 1 of the 2 that had none.", "In 14 random cases with no spin in the narrower cells, VASP's r²SCAN+rVV10 gave the saddles' heights over their two ends within 0.008 eV of this program's on average (1.0% of their mean size), and 0.04 eV at worst."], "outcome": "Its barrier is unknown, which doesn't show that the step is slow. At the top that was found, a spectator had reacted or been pushed off, or an atom of the slab had left its site. That may mean that the layer leaves it no room or reacts with it, or only that the search failed.", "reaction_energy_eV": {"clean": {"rev-vdW-DF2": -0.51, "r²SCAN+rVV10": -0.85, "optB88-vdW": -0.46, "RPBE": -0.18}}, "doubts": ["Some of these results are doubtful; see the notes after them."], "notes_on_the_results": {"doubts": ["H2O*, with the layer, moves an atom of the slab by about 1.7 Å, so it doesn't simply lie on the face as that was cut.", "H2O* has a moment, but r²SCAN+rVV10 would make the whole slab a magnet. So that method ran without spin, and its energy includes rev-vdW-DF2's change with spin, of -0.03 eV.", "O*, with the layer, moves an atom of the slab by about 1.36 Å, so it doesn't simply lie on the face as that was cut.", "O* has a moment, but r²SCAN+rVV10 would make the whole slab a magnet. So that method ran without spin, and its energy includes rev-vdW-DF2's change with spin, of -0.18 eV.", "In rev-vdW-DF2 5 of 6 starts of O* didn't stay as they were. The lowest of those moved an atom of the surface by 1.9 Å, 1.48 eV below the given state, which may be short-lived.", "OH*, with the layer, moves an atom of the slab by about 1.8 Å, so it doesn't simply lie on the face as that was cut.", "OH* has a moment, but r²SCAN+rVV10 would make the whole slab a magnet. So that method ran without spin, and its energy includes rev-vdW-DF2's change with spin, of -0.17 eV.", "In rev-vdW-DF2 1 of 2 starts of OH* didn't stay as they were. The lowest of those moved an atom of the surface by 2.0 Å, 0.15 eV below the given state, which may be short-lived.", "The layer alone has a moment, but r²SCAN+rVV10 would make the whole slab a magnet. So that method ran without spin, and its energy includes rev-vdW-DF2's change with spin, of -0.57 eV.", "The layer alone has a moment in RPBE that differs from rev-vdW-DF2's by over 2 μB, so that energy may include the slab's own magnetism.", "The layer alone had the program's warning on its electronic state: changed order."]}, "run_times": ["a search for a fragment's layers with the learned potential PET-MAD (80 atoms): 2,320 s on 16 vCPUs (AMD EPYC).", "anneals by molecular dynamics, and relaxations with a learned potential, and not DFT (76 atoms): 79 s on one shared H100.", "relaxations with a learned potential, and not DFT (76 atoms): 3 s on one shared H100.", "rev-vdW-DF2 relaxation of a slab in our DFT code, 5 runs (76 atoms): 44 to 273 s each on 16 vCPUs (AMD EPYC).", "rev-vdW-DF2 single point on a slab in our DFT code, with a search for lower electronic states, 8 runs (76 to 80 atoms): 29 to 1,174 s each on 16 vCPUs (AMD EPYC, Intel Xeon).", "a search for a fragment's poses with the learned potential PET-MAD (67 atoms): 130 s on 16 vCPUs (AMD EPYC).", "a search for a step's saddles with the learned potential PET-MAD, 2 runs (68 to 80 atoms): 809 to 3,431 s each on 16 vCPUs (AMD EPYC, Intel Xeon).", "a search for a fragment's poses among spectators with the learned potential PET-MAD (79 atoms): 608 s on 16 vCPUs (AMD EPYC).", "rev-vdW-DF2 search for a saddle and its ends in our DFT code, with the learned potential PET-MAD choosing the steps, 2 runs (80 atoms): 158 to 423 s each on 16 vCPUs (AMD EPYC).", "r²SCAN+rVV10 single point on a slab in our DFT code, with a search for lower electronic states, 3 runs (76 to 80 atoms): 68 to 246 s each on 16 vCPUs (AMD EPYC, Intel Xeon).", "optB88-vdW single point on a slab in our DFT code, with a search for lower electronic states, 3 runs (76 to 80 atoms): 255 to 814 s each on 16 vCPUs (AMD EPYC, Intel Xeon).", "RPBE single point on a slab in our DFT code, with a search for lower electronic states, 3 runs (76 to 80 atoms): 166 to 1,589 s each on 16 vCPUs (AMD EPYC, Intel Xeon).", "rev-vdW-DF2 force constants of an adsorbate by finite differences in our DFT code, 2 runs (80 atoms): 631 to 1,019 s each on 16 vCPUs (Intel Xeon)."]}